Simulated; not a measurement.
{"formula": "Tl2AgAsSe4", "space_group": "P1", "property": "relaxed structure and formation energy", "method": {"name": "r²SCAN+rVV10", "program": "our DFT code"}, "notes": ["A learned potential took the relaxation's first steps, and DFT finished it. No distortion of lower symmetry was looked for, except any that an order of spins or orbitals brings, so the crystal may be unstable against one.", "The values with spin–orbit coupling rest on a further run, with no atom moved. All the others leave it out. In our tests on six compounds, our DFT code and VASP differed by 0.01 eV per atom on average in the coupling's effect on the formation energy.", "The hull is built from a list of measured and predicted phases of these elements, in the same method. Most of those were relaxed by a learned potential and then loosely by DFT, which in a few left the potential's cell as it was.", "In our tests the cohesive energies of 22 transition metals missed by 0.4 eV per atom on average, and a compound carries its elements' errors in proportion.", "Without spin–orbit coupling, which lowers free atoms of Tl, Pb, Bi and Po, the cohesive energy is too high.", "A label such as Tl1 counts that element's sites, in the structure's order.", "The formation energy is relative to hcp Tl, fcc Ag, grey As and trigonal Se.", "Our list of phases has no other structure of this formula, so none was compared.", "r²SCAN+rVV10 puts Cu's and Ag's filled d levels too high, so such a compound's gap is typically 0.6 to 1.1 eV too narrow, and can close.", "With spin–orbit coupling a gap in r²SCAN+rVV10 is usually too narrow, so it needn't be nearer the real one than the gap without."], "caution": "Some of these results are doubtful; see the notes after them.", "structure": {"cell": {"a": 6.436, "b": 6.779, "c": 6.616, "alpha": 119.26, "beta": 102.52, "gamma": 107.52}, "sites": [["Tl", "1a", 0, 0, 0], ["Tl", "1a", 0.2355, 0.6304, 0.6083], ["Ag", "1a", 0.9541, 0.2123, 0.6702], ["As", "1a", 0.6341, 0.5227, 0.1071], ["Se", "1a", 0.3475, 0.163, 0.6891], ["Se", "1a", 0.604, 0.896, 0.2102], ["Se", "1a", 0.5992, 0.449, 0.411], ["Se", "1a", 1.0197, 0.5969, 1.1057]], "relaxed_in": "r²SCAN+rVV10", "before_relaxation": {"source": "a calculated one from the Alexandria database", "space_group": "P1", "cell": {"a": 6.635, "b": 6.647, "c": 6.966, "alpha": 112.05, "beta": 110.43, "gamma": 103.73}, "sites": [["Tl", "1a", 0, 0, 0], ["Tl", "1a", 0.1618, 0.6544, 0.5003], ["Ag", "1a", 0.7279, 0.2168, 0.5029], ["As", "1a", 0.5007, 0.4967, 0.0002], ["Se", "1a", 0.1491, 0.1818, 0.6444], ["Se", "1a", 0.5034, 0.8766, 0.0605], ["Se", "1a", 0.5428, 0.4908, 0.3529], ["Se", "1a", 0.8258, 0.4515, 0.9428]]}}, "values": {"formation_energy_eV_per_atom": -0.251, "energy_above_hull_meV_per_atom": 13, "cohesive_energy_eV_per_atom": 2.97, "band_gap_eV": 1.34, "gap_is_direct": false, "least_direct_gap_eV": 1.43, "density_g_per_cm3": 6.98, "volume_Å3_per_atom": 26.99, "magnetic_order": "none", "formation_energy_with_spin_orbit_eV_per_atom": -0.218, "band_gap_with_spin_orbit_eV": 1.21, "least_direct_gap_with_spin_orbit_eV": 1.27, "dimensions_of_bonding": 3, "is_polar": true, "nearest_neighbours_Å": {"As–Se": 2.34, "Ag–Se": 2.58, "Tl–Ag": 3.14}, "neighbours": {"Tl1 and Tl2": "1 Ag at 3.14 to 3.16 Å, 6 Se at 3.16 to 3.71 Å and 2 Tl at 3.60 to 3.66 Å [1 more Se at 3.92 to 4.02 Å]", "Ag": "3 Se (1 at 2.58, 1 at 2.60 and 1 at 2.64 Å) and 2 Tl at 3.14 and 3.16 Å [AgSe₃ trigonal plane]", "As": "4 Se (2 at 2.34, 1 at 2.36 and 1 at 2.38 Å) [AsSe₄ tetrahedron]", "Se1": "1 As at 2.34 Å, 1 Ag at 2.64 Å (As–Se–Ag 102°) and 1 Tl at 3.20 Å", "Se2 and Se4": "1 As at 2.36 to 2.38 Å, 1 Ag at 2.58 to 2.60 Å (As–Se–Ag 97 to 108°) and 2 Tl at 3.16 to 3.32 Å", "Se3": "1 As at 2.34 Å and 3 Tl (1 at 3.19, 1 at 3.38 and 1 at 3.44 Å)"}, "shortest_distances_of_other_pairs_Å": {"Tl–As": 3.86}, "lowest_mixture_of_other_formulas": [{"formula": "Tl3AsSe4", "space_group": "Pnma", "share_of_atoms": 0.625, "formation_energy_eV_per_atom": -0.334, "structure_is_from": "the Materials Project"}, {"formula": "Ag3AsSe3", "space_group": "Pnma", "share_of_atoms": 0.219, "formation_energy_eV_per_atom": -0.136}, {"formula": "AgSe2", "space_group": "Pa-3", "share_of_atoms": 0.094, "formation_energy_eV_per_atom": -0.088, "structure_is_by_analogy": true}, {"formula": "TlAsSe2", "space_group": "P2_1/c", "share_of_atoms": 0.062, "formation_energy_eV_per_atom": -0.285, "structure_is_by_analogy": true}], "energy_above_that_mixture_meV_per_atom": 13}, "notes_on_the_results": {"notes": ["The crystal's relaxation moved far from the starting structure.", "Through its 6 Se, Tl1 shares edges with 3 Tl, 1 Ag and 2 As, and corners with 7 Tl (Tl–Se–Tl 110 to 161°), 2 Ag and 2 As. Through its 6 Se, Tl2 shares edges with 3 Tl and 2 As, and corners with 7 Tl (Tl–Se–Tl 110 to 159°), 4 Ag and 2 As. Through its 3 Se, Ag shares an edge with 1 Tl, and corners with 6 Tl and 3 As. Through its 4 Se, As shares edges with 4 Tl, and corners with 4 Tl and 3 Ag.", "No moments survive from a start with parallel spins.", "The band gap is indirect, from a point near k = (0.53, −0.38, 0.26) to a point near k = (0.23, 0.26, −0.68). The least direct gap lies at a point near k = (0.44, 0.36, −0.28). Here k is in the reciprocal axes of the conventional cell."], "on_the_method": {"known_error": "On compounds with a large volume per atom in our tests, it missed measured formation enthalpies by 0.06 eV per atom and volumes by 1.7% on average. Its competing phases and elements may have used any of our builds. Put on one zero, their energies agreed within 0.13 meV per atom in nine of ten, but about one magnetic run in fifty ended in another state."}}, "run_times": {"relaxation_and_ground_state": ["The learned potential PET-MAD, first guess at the structure, which DFT may not use (8 atoms): 13 s on 4 vCPUs (Intel Xeon).", "Our DFT code, r²SCAN+rVV10 single point, 2 runs (8 atoms): 11 s (3×3×3 k-mesh) and 47 s (48 k-points, spin-polarised) on 4 vCPUs (Intel Xeon).", "Our DFT code, r²SCAN+rVV10 relaxation, 3 runs (8 atoms): from 24 s (6×6×6 k-mesh, 2 steps) to 28 s (120 k-points, 5 steps) on 16 vCPUs, summing to 79 s.", "Our DFT code, r²SCAN+rVV10 single point with band energies, 3 runs (8 atoms, 4×4×4 k-mesh): from 11 s (bands at 75 k-points) to 19 s (bands at 198 k-points) on 16 vCPUs (Intel Xeon), summing to 45 s.", "Our DFT code, r²SCAN+rVV10 single point with band energies, 2 runs (8 atoms, 4×4×4 k-mesh, bands at 15 k-points): 25 to 31 s each on 4 vCPUs (Intel Xeon).", "Our DFT code, r²SCAN+rVV10+SOC single point with band energies, 2 runs (8 atoms, 3×3×3 k-mesh): 15 s (bands at 17 k-points) and 15 s (with a search for the band edges over many further k-points) on 16 vCPUs (Intel Xeon).", "Together these used 50 vCPU-minutes."]}}